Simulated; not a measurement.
{"formula": "BaSnS2", "space_group": "P2_1/c", "property": "an insulator's gap by self-consistent GW, with excitons in the screening", "method": {"name": "QSGW with the vertex, starting from the crystal as relaxed in r²SCAN+rVV10", "program": "VASP 6.6.1; our DFT code", "as_run": ["QSGW with the vertex, by VASP on top of our DFT code's G₀W₀, on the structure that r²SCAN+rVV10 relaxed in our DFT code, without spin–orbit coupling or phonons. Starting from HSE06, the levels and orbitals are iterated in both G and the screening, first plainly and then with the attraction between electrons and holes in the screening."], "by_quantity": ["band gap, least direct gap: QSGW with the vertex"], "in_general": "Quasiparticle self-consistent GW, with a vertex that adds the attraction between electrons and holes to its screening, and so removes most of plain QSGW's excess. A like method missed measured gaps by 0.3 eV on average over 101 crystals (Großmann and colleagues, 2025). Spin–orbit coupling and phonons, which both narrow gaps, are left out. Our DFT code calculates the first step and VASP the further cycles. Our own scripts extrapolate the first step in plane waves and k-points, add the cycles' change, corrected for their coarse mesh, and interpolate onto denser bands.", "caveats": ["The vertex's step is from 3 k-points, with 68 filled bands and 49 empty ones. The numerical error is about ±0.26 eV, its largest part from the vertex's bands and cycles."]}, "notes": ["QSGW with the vertex, by VASP on top of our DFT code's G₀W₀, on the structure that r²SCAN+rVV10 relaxed in our DFT code, without spin–orbit coupling or phonons. Starting from HSE06, the levels and orbitals are iterated in both G and the screening, first plainly and then with the attraction between electrons and holes in the screening.", "The attraction between electrons and holes makes the electrons screen more strongly, and that is what narrows the gap."], "values": {"band_gap_by_QSGW_with_the_vertex_in_eV": 2.91, "least_direct_gap_by_QSGW_with_the_vertex_in_eV": 3.08}, "structure": {"cell": {"a": 6.102, "b": 12.155, "c": 6.262, "beta": 97.26}, "sites": [["Ba", "4e", 0.063, 0.1188, 0.2594], ["Sn", "4e", 0.4527, 0.6317, 0.6979], ["S", "4e", 0.1311, 0.125, 0.7669], ["S", "4e", 0.4221, 0.6605, 0.1061]], "relaxed_in": "r²SCAN+rVV10", "starting_structure": "a measured one from the Crystallography Open Database"}, "notes_on_the_results": {"notes": ["Band gap by QSGW with the vertex: 2.91 eV, indirect, from a point near k = (0.46, 0, −0.36) to the zone-boundary point k = (0.5, 0, 0). The least direct gap is 3.08 eV, at the zone-boundary point k = (0.5, 0, 0). Here k is in the reciprocal axes of the conventional cell.", "Between the two edge states HSE06 gives a gap of 2.38 eV, one step of GW from it gives 2.92, QSGW gives 3.14 and QSGW with the vertex gives 2.91.", "Spin–orbit coupling changes r²SCAN's gap by under 0.02 eV, which isn't included."], "on_the_method": {"uncertainty_of_the_calculation": {"band gap": "0.26 eV"}}}, "run_times": {"this_calculation": ["Our DFT code, G₀W₀@HSE06 quasiparticle energies with their ground state (16 atoms, 8 k-points, 1,118 bands, 100 eV screening cutoff): 38 s on 16 vCPUs (AMD EPYC).", "Our DFT code, G₀W₀@HSE06 quasiparticle energies with their ground state (16 atoms, 16 k-points, 1,118 bands, 100 eV screening cutoff): 53 s on 60 vCPUs (AMD EPYC).", "Our DFT code, G₀W₀@r²SCAN quasiparticle energies with their ground state, 2 runs (16 atoms, 2 k-points): 20 s (1,118 bands, 100 eV screening cutoff) and 34 s (1,214 bands, 105 eV screening cutoff) on 4 vCPUs (AMD EPYC).", "Our DFT code, G₀W₀@r²SCAN quasiparticle energies with their ground state (16 atoms, 2 k-points, 2,305 bands, 165 eV screening cutoff): 26 s on 16 vCPUs (AMD EPYC).", "Our DFT code, G₀W₀@r²SCAN quasiparticle energies with their ground state (16 atoms, 2 k-points, 4,474 bands, 260 eV screening cutoff): 89 s on 60 vCPUs (AMD EPYC).", "Our DFT code, r²SCAN+rVV10 single point with band energies, 2 runs (16 atoms, 20 k-points): 9 s (bands at 6 k-points) and 11 s (bands at 1 k-point) on 4 vCPUs (AMD EPYC).", "Our DFT code, r²SCAN single point (16 atoms, 20 k-points): 9 s on 4 vCPUs (AMD EPYC).", "Our DFT code, r²SCAN single point (16 atoms, 84 k-points): 9 s on 16 vCPUs (AMD EPYC).", "Our DFT code, r²SCAN single point with band energies, 3 runs (16 atoms, 20 k-points): from 9 s (bands at 33 k-points) to 11 s (bands at 64 k-points) on 16 vCPUs (AMD EPYC), summing to 30 s.", "Our DFT code, r²SCAN single point with band energies, 2 runs (16 atoms, 20 k-points): 8 s (bands at 2 k-points) and 15 s (bands at 11 k-points) on 4 vCPUs (AMD EPYC).", "Our DFT code, r²SCAN+SOC single point with band energies (16 atoms, 20 k-points, with a search for the band edges over many further k-points): 20 s on 16 vCPUs (AMD EPYC)."]}}